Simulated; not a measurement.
{"formula": "Ti3PO2", "space_group": "P-3m1", "property": "magnetic ground state among collinear orders", "method": {"name": "r²SCAN", "program": "dft", "known_error": "On oxides and halides that come out as metals without a U in our tests, it told rightly whether a magnet has a net moment or is an antiferromagnet in 25 of 44, and gave moments to 32 of 38 that have no magnetic order. Its competing phases and elements may have used one too. Put on one zero, their energies agreed within 0.13 meV per atom in nine of ten, but about one magnetic run in fifty ended in another state."}, "notes": ["The moments are spins alone, and a site's is that within a sphere whose radius is about 0.4 of its atom's shortest bond.", "A label such as Ti1 counts that element's sites, in the structure's order.", "Without a U, r²SCAN can turn an insulating oxide or halide with moments into a metal.", "r²SCAN can give a metal moments that are too large, or that the real one lacks, and can choose the wrong order."], "caution": "Some of these results are doubtful; see the notes after them.", "values": {"magnetic_order": "antiferromagnetic", "kind_of_order_is_decided_in_this_method": true, "net_moment_μB_per_formula_unit": 0.0, "site_moments_μB": {"Ti1": [0.81, -0.81], "Ti2": [0.49, -0.49]}, "list_of_orders": [{"order": "the ground state's order (spins opposed in 1/3 of the Ti1–Ti2 pairs at 2.96 Å, 1/3 of the Ti2–Ti2 pairs at 3.77 Å and all of the Ti1–Ti2 pairs at 4.34 Å)", "energy_meV_per_magnetic_atom": -10.4}, {"order": "spins opposed in 1/3 of the Ti1–Ti2 pairs at 2.96 Å, 2/3 of the Ti2–Ti2 pairs at 3.77 Å and all of the Ti1–Ti2 pairs at 4.34 Å (0.2 to 0.7 μB on Ti)", "energy_meV_per_magnetic_atom": -5.7}, {"order": "spins opposed in all of the Ti1–Ti2 pairs at 2.96 Å, none of the Ti2–Ti2 pairs at 3.77 Å and all of the Ti1–Ti2 pairs at 4.34 Å (0.4 μB on Ti)", "energy_meV_per_magnetic_atom": 0}]}, "structure": {"cell": {"a": 3.187, "c": 7.95}, "sites": [["Ti", "1a", 0, 0, 0], ["Ti", "2d", "1/3", "2/3", 0.2952], ["P", "1b", 0, 0, 0.5], ["O", "2d", "1/3", "2/3", 0.8588]], "relaxed_in": "r²SCAN", "starting_structure": "a calculated one from the Materials Project"}, "ground_state": {"method": "r²SCAN", "program": "dft", "energy_above_hull_meV_per_atom": 360}, "notes_on_the_results": {"notes": ["By their coarse meshes of k-points, the list's energies can be several meV off.", "Spins are opposed in 1/3 of the Ti1–Ti2 pairs at 2.98 Å and in 2/3 of the Ti1–Ti1 pairs at 3.19 Å. The spins form alternating (011) layers, 2.6 Å apart. The pairs that O bridges at over 140° are Ti–O–Ti at 4.36 Å (178°), all opposed.", "This is the lowest state found from 11 collinear starts. The list's distances and energies, per Ti, are from rougher runs with fewer k-points, on the structure relaxed from parallel spins. With the two compared states relaxed and with the full k-points, this state lies 14.4 meV per Ti below the state that parallel spins led to. Some spins of a parallel start turned over by themselves, so there is no relaxed parallel state to compare with. The list leaves out further states, from +5.5 up.", "In its magnetic order, a distortion strains the crystal by up to 0.6% and shifts atoms by up to 0.01 Å, which is averaged out in the structure that is given. Before that averaging, Ti2 has 3 O (2 at 2.20 and 1 at 2.23 Å)."]}}